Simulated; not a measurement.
{"formula": "BiCrGeO6", "space_group": "P4_2nm", "property": "refractive index and optical absorption", "method": {"name": "r²SCAN+U by independent particles, moved to HSE06's gap, without excitons, local fields, phonons or spin–orbit coupling", "program": "dft", "known_error": "We have no test on magnets, and in our tests on 54 other crystals with direct gaps over 1.2 eV, it missed the refractive index measured below the gap by 3% on average."}, "notes": ["The onsets share the error of HSE06's gap. In our tests on 44 magnetic insulators of 3d metals, HSE06 missed the measured gap, mostly an edge of absorption, by 0.7 eV on average, and was usually too wide.", "The remaining notes are on the crystal's structure and ground state.", "In our tests on oxides, the gap in r²SCAN with a U missed measured ones by 0.5 eV on average, and was about as often too wide as too narrow.", "r²SCAN+U can choose the wrong magnetic order, or give one to a crystal that really has none."], "caution": "Some of these results are doubtful; see the notes after them.", "values": {"refractive_index_at_long_wavelengths": 2.26, "electronic_permittivity": 5.09, "refractive_index_at_589_nm": 2.39, "refractive_index_at_589_nm_by_polarisation": {"across c": 2.34, "along c": 2.48}, "birefringence_at_long_wavelengths": 0.147, "birefringence_at_589_nm": 0.137, "abbe_number": null, "onset_of_direct_absorption_at_1_per_μm_eV": 2.73, "onset_above_band_gap_eV": 0.9, "onset_of_direct_absorption_at_10_per_μm_eV": 3.4, "direct_absorption_at_589_nm_per_μm": 0.14, "efficiency_of_an_ideal_solar_cell_0.5_μm_thick_by_direct_absorption_percent": 8.9}, "structure": {"cell": {"a": 4.622, "c": 9.208}, "sites": [["Bi", "2a", 0, 0, 0], ["Cr", "2a", 0, 0, 0.3327], ["Ge", "2a", 0, 0, 0.6667], ["O", "4c", 0.1795, 0.1795, 0.5056], ["O", "4c", 0.1956, 0.1956, 0.8194], ["O", "4c", 0.206, 0.206, 0.1741]], "relaxed_in": "r²SCAN+U (U = 1 eV on Cr)", "starting_structure": "a calculated one from the Alexandria database"}, "ground_state": {"method": "r²SCAN+U", "program": "dft", "energy_above_hull_meV_per_atom": 97, "magnetic_order": "antiferromagnetic"}, "notes_on_the_results": {"notes": ["Every transition is moved up by 1.17 eV, which makes the least direct gap 1.97 eV, as in HSE06. The band gap in HSE06 is 1.83 eV, and without phonons nothing is absorbed between the two.", "The transition across r²SCAN+U's least direct gap, at Γ, is weak: its Kane energy 2|p|²/m is 0.03 eV, as a mean over polarisations (0.04 across c and 0.00 along c). The first transition at that point whose mean Kane energy is 1 eV or more lies 1.10 eV higher.", "Direct absorption that is under 1 per μm, but can still matter in a thick piece, begins at the least direct gap of 1.97 eV.", "Some polarisation reaches 1 per μm at 2.64 eV, and at 3.03 eV all of them do, a spread of 0.39 eV. By axis, it is first reached at 2.64 eV across c and 3.03 eV along c.", "Up to 9 eV, the mean ε₂, smoothed by 0.1 eV, has peaks of 3.8 at 4.2 eV and 5.3 at 7.4 eV.", "Light of 589 nm lies above the direct gap, so the index there is the real part of a complex one, which we haven't tested and which can change fast with the wavelength. The mean index rises by 0.1244 from 656 to 486 nm, for an Abbe number of 11.2, which doesn't count, since the crystal absorbs at or near those wavelengths.", "Sunlight (AM1.5G) offers 18.8 mA/cm² above the band gap of 1.83 eV, of which a film 500 nm thick on a mirror, with no reflection at its front, absorbs 6.4 by direct transitions. With only the radiative loss of a perfect absorber with that gap, a film's efficiency would be 8.9%. That is as uncertain as the absorption near the edge.", "The shift exceeds the gap that it corrects, so the strength of the absorption near the edge is uncertain. Where that absorption is strong, the index is uncertain too, even at long wavelengths. In a magnet one shift for all transitions is crude, and those within an ion's own shell, which colour many such crystals, are missing. If p, d or f levels of Bi form a band edge, spin–orbit coupling mixes them, which can brighten a weak or forbidden transition, though not one that parity forbids, and can shrink the spread between polarisations."]}, "run_times": {"this_property": ["HSE06 single point with band energies (18 atoms, 75 k-points, bands at 5 k-points, spin-polarised): 57 s on 16 vCPUs (AMD EPYC).", "r²SCAN+U single point with independent-particle optics (18 atoms, 192 k-points, 48-point k-mesh for the optics, 136 bands, k·p interpolation between the k-points, spin-polarised): 40 s on 16 vCPUs (AMD EPYC).", "r²SCAN+U single point with independent-particle optics (18 atoms, 192 k-points, 1 k-point for the optics, 33 empty bands, spin-polarised): 37 s on 16 vCPUs (AMD EPYC).", "Together these used 36 vCPU-minutes."]}}